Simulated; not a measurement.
{"formula": "LaZr9O20", "space_group": "P1", "property": "effective masses", "method": {"name": "r²SCAN without spin–orbit coupling or phonons, as the bare bands' conductivity masses, averaged over each edge's carriers at 300 K", "program": "The DFT code and BoltzTraP2 26.3.1"}, "notes": ["A carrier's mass is the harmonic mean over directions.", "The distance to the next band is the least at one k-point, among the states within 0.1 eV of the edge.", "A density-of-states mass is that of one band with both spins which would hold as many carriers.", "The moments are held in their order, which a real crystal may have lost at 300 K. Another order, even of nearly the same energy, can halve or double a heavy mass.", "The calculated cell is nearly 5 copies of a smaller one. That folds the bands, so the next band can be the same one, brought from another wavevector.", "The remaining notes are on the crystal's structure and ground state.", "Where the moments lie on non-metals, the gap in r²SCAN can be far narrower than a hybrid functional's.", "r²SCAN can choose the wrong magnetic order, or give one to a crystal that really has none."], "caution": "Some of these results are doubtful; see the notes after them.", "values": {"electron_mass_mₑ": 11, "electron_masses_by_direction_mₑ": {"at 6° from [1−10]": 5.3, "at 12° from [111]": 20, "at 5° from [11−1]": 33}, "electron_density_of_states_mass_mₑ": 5.3, "effective_density_of_conduction_states_at_300_K_per_cm3": 3e+20, "distance_to_the_next_conduction_band_of_its_spin_eV": 3.05, "distance_to_the_conduction_bottom_of_the_other_spin_eV": 3.11, "hole_mass_mₑ": 9.2, "hole_masses_by_direction_mₑ": {"at 22° from a": 6.5, "at 23° from [1−11]": 9.1, "at 17° from [1−1−1]": 16}, "hole_density_of_states_mass_mₑ": 9.4, "effective_density_of_valence_states_at_300_K_per_cm3": 7.2e+20, "distance_to_the_next_valence_band_of_its_spin_eV": 0.09, "distance_to_the_valence_top_of_the_other_spin_eV": 0.02}, "structure": {"cell": {"a": 6.37, "b": 7.333, "c": 8.423, "alpha": 75.22, "beta": 77.26, "gamma": 71.1}, "sites": [["La", "1a", -0.0041, -0.0086, -0.0029], ["Zr", "1a", 0.2005, 0.8082, 0.6003], ["Zr", "1a", 0.1944, 0.3029, 0.6003], ["Zr", "1a", 0.384, 0.0958, 0.2178], ["Zr", "1a", 0.4146, 0.6093, 0.2055], ["Zr", "1a", 0.5845, 0.9072, 0.803], ["Zr", "1a", 0.606, 0.4202, 0.7902], ["Zr", "1a", 0.8002, 0.2029, 0.3983], ["Zr", "1a", 0.7903, 0.6954, 0.4145], ["Zr", "1a", 0.9731, 0.4953, 0.0071], ["O", "1a", 0.0182, 0.2006, 0.1678], ["O", "1a", 0.1481, 0.6403, 0.09], ["O", "1a", 0.129, 0.5579, 0.4198], ["O", "1a", 0.1769, 0.128, 0.4403], ["O", "1a", 0.2384, 0.9768, 0.7468], ["O", "1a", 0.3134, 0.5098, 0.6865], ["O", "1a", 0.3391, 0.3474, 0.0029], ["O", "1a", 0.396, 0.9118, 0.0488], ["O", "1a", 0.4045, 0.7861, 0.3685], ["O", "1a", 0.5084, 0.3086, 0.2801], ["O", "1a", 0.5292, 0.1527, 0.5995], ["O", "1a", 0.5945, 0.7196, 0.6408], ["O", "1a", 0.6184, 0.5754, 0.9621], ["O", "1a", 0.6644, 0.1256, 0.8778], ["O", "1a", 0.7189, 0.9528, 0.2424], ["O", "1a", 0.766, 0.5404, 0.2378], ["O", "1a", 0.8101, 0.3799, 0.5539], ["O", "1a", 0.9124, 0.9064, 0.4982], ["O", "1a", 0.9235, 0.7651, 0.8281], ["O", "1a", 0.9777, 0.3369, 0.8248]], "relaxed_in": "r²SCAN", "starting_structure": "a calculated one from the Materials Project"}, "ground_state": {"method": "r²SCAN", "program": "dft", "energy_above_hull_meV_per_atom": 80, "magnetic_order": "ferromagnetic", "kind_of_order_is_decided_in_this_method": false}, "notes_on_the_results": {"notes": ["The gap of these bands, 1.09 eV, is well under HSE06's, 2.28, so their edges may be other states than the real ones, or have other shapes.", "The remaining notes are on the crystal's structure and ground state.", "The crystal's relaxation moved far from the starting structure.", "Learned potentials relaxed some other structures of this formula and put them higher, and DFT didn't calculate them, so one may still be lower.", "The magnetic order is undecided, since the lowest states are too close to rank with confidence.", "The gap depends on the order: in r²SCAN and on the same k-points, another state, with opposed spins and no net moment, has a gap that is 0.07 eV wider."], "on_the_method": {"known_error": "We have no test on magnets or on bands as narrow as its electrons' and holes', whose masses depend strongly on the functional, and whose real carriers often hop as small polarons."}}, "run_times": {"this_property": ["r²SCAN single point with band energies, 5 runs (30 atoms, 120 k-points, spin-polarised): from 76 s (bands at 85 k-points) to 5.0 min (bands at 320 k-points) on 16 vCPUs (AMD EPYC), summing to 15 min.", "BoltzTraP2, band interpolation and Boltzmann transport (30 atoms, 15 bands, 398 irreducible k-points): 9 s on 4 vCPUs (Intel Xeon).", "Together these used 4.1 vCPU-hours."]}}